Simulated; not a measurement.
{"formula": "Ti3Nb3Sb2", "space_group": "R32", "property": "optical response and colour of a metal", "method": {"name": "r²SCAN", "program": "dft", "known_error": "In our tests on 21 metals, its reflectance near 633 nm missed the measured one by 4 percentage points in the median, but by 19 to 28 in copper, TiN and AuAl₂, and in an earlier test by 38 in VN."}, "notes": ["The spectrum is that of independent particles, without local fields or spin–orbit coupling. The free electrons' damping isn't calculated, but taken as 0.1 eV. The transitions between bands are smeared by 0.1 eV, and their lifetimes, which would smooth peaks and dips, are left out.", "A reflectance is a flat surface's at normal incidence, and the colour is that of its mirror reflection in daylight. They and ε are means over polarisations. The film is free-standing and has that mean ε, and the sunlight is AM1.5G. The sphere is far smaller than the wavelength, and a value for a range is a mean over photon energy.", "The lowest plasmon is taken as the first energy at which ε₁ rises through zero with an ε₂ under 2, or under 5 if that zero is sharp. The strongest peak of energy loss can lie far higher. Over 8 eV ε₁ often grazes zero, so the plasmon can be many eV wide, and another zero could have counted. Its energy hasn't been tested against measurement."], "values": {"unscreened_plasma_energy_of_free_electrons_eV": 3.24, "least_unscreened_plasma_energy_over_polarisations_eV": 3.16, "polarisation_of_plasmon_and_onset": "none, as they are those of the mean ε", "lowest_plasmon_eV": 19.03, "interband_onset_eV": null, "reflectance_percent": {"450 nm": 53, "550 nm": 57, "633 nm": 57, "650 nm": 57}, "permittivity_at_633_nm": {"ε1": 1.6, "ε2": 26}, "interband_ε2": {"0.5 eV": 76, "0.75 eV": 39, "1 eV": 32, "1.25 eV": 34, "1.5 eV": 31, "2 eV": 26, "3 eV": 16, "5 eV": 8.7}, "colour_CIELAB": {"L*": 80, "a*": 0, "b*": 3, "C*": 3}, "sunlight_absorbed_by_an_opaque_piece_percent": 41, "daylight_through_a_10_nm_film_percent": 19, "width_of_hyperbolic_range_eV": 0.0, "absorption_of_a_small_sphere_in_water_um2_per_um3": {"400 to 700 nm": 13, "700 to 1350 nm": 4.4}, "mean_interband_ε2_from_800_to_2500_nm": 38}, "structure": {"cell": {"a": 7.434, "c": 9.021}, "sites": [["Ti", "9d", 0.7401, 0, 0], ["Nb", "9e", 0.2463, 0, 0.5], ["Sb", "6c", 0, 0, 0.2431]], "relaxed_in": "r²SCAN", "starting_structure": "a calculated one from the Open Quantum Materials Database"}, "ground_state": {"method": "r²SCAN", "program": "dft", "energy_above_hull_meV_per_atom": 5, "magnetic_order": "none"}, "notes_on_the_results": {"notes": ["The free electrons' plasma energy is 3.24 eV (3.2 across c and 3.4 along c). The mean ε₁ first rises through zero at 0.98 eV, but with an ε₂ of 33 that is too damped to count as a plasmon. The lowest zero that is sharp, or has little loss, is the plasmon at 19.03 eV.", "The mean ε₂ of the transitions between bands is already over 1 at 0.3 eV, the lowest energy that is looked at, so no onset is given. A clear window, in which it stays under 1 just above the plasmon, is looked for only where the plasmon lies under 5 eV.", "The absorption of a small sphere of it in water has no strong, clear peak between 0.5 and 5 eV, but rises to 58 μm² per μm³ by 5 eV. The sphere's plasmon needs ε₁ near −3.5 and a small ε₂.", "From 2.63 eV to 2.82 eV, ε₁ is negative for one polarisation and positive for another, and that is the widest of several such stretches. But to count as hyperbolic it has to be larger in size than ε₂ in both, and no such range is 0.05 eV wide. Within that stretch it comes nearest at 2.68 eV, where ε is −0.39 + 19i across c and 0.09 + 18i along c."]}, "run_times": {"this_property": ["r²SCAN single point with independent-particle optics (8 atoms, 500 k-points, 127 bands, k·p interpolation between the k-points): 97 s on 4 vCPUs (AMD EPYC)."]}}